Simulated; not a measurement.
{"formula": "Na2MgZrSe4", "space_group": "P2/m", "property": "relaxed structure and formation energy", "method": {"name": "r²SCAN", "program": "dft", "known_error": "On compounds other than oxides and halides in our tests, it missed measured formation enthalpies by 0.06 eV per atom and volumes by 1.6% on average. Its competing phases and elements may have used any of our builds. Put on one zero, their energies agreed within 0.13 meV per atom in nine of ten, but about one magnetic run in fifty ended in another state."}, "notes": ["A learned potential took the relaxation's first steps, and DFT finished it. No distortion of lower symmetry was looked for, except any that an order of spins or orbitals brings, so the crystal may be unstable against one.", "The hull is built from a list of measured and predicted phases of these elements, in the same method. Most of those were relaxed by a learned potential and then loosely by DFT, which in a few left the potential's cell as it was.", "In our tests the cohesive energies of 22 transition metals missed by 0.4 eV per atom on average, and a compound carries its elements' errors in proportion.", "A label such as Na1 counts that element's sites, in the structure's order.", "Our list of phases has no other structure of this formula, so none was compared."], "values": {"formation_energy_eV_per_atom": -1.52, "energy_above_hull_meV_per_atom": 10, "cohesive_energy_eV_per_atom": 3.98, "band_gap_eV": 1.04, "gap_is_direct": true, "least_direct_gap_eV": 1.04, "density_g_per_cm3": 4.3, "volume_Å3_per_atom": 23.06, "magnetic_order": "none", "dimensions_of_bonding": 3, "is_polar": false, "nearest_neighbours_Å": {"Zr–Se": 2.69, "Mg–Se": 2.73, "Na–Se": 2.93}, "neighbours": {"Na1": "6 Se (4 at 2.98 and 2 at 3.02 Å) [NaSe₆ octahedron, angles 83 to 97°]", "Na2": "6 Se (2 at 2.93 and 4 at 2.98 Å) [NaSe₆ octahedron, angles 82 to 98°]", "Mg": "6 Se (4 at 2.73 and 2 at 2.77 Å) [MgSe₆ octahedron, angles 87 to 93°]", "Zr": "6 Se (2 at 2.69 and 4 at 2.72 Å) [ZrSe₆ octahedron]", "Se1": "1 Zr at 2.69 Å, 2 Mg at 2.73 Å and 3 Na (2 at 2.98 and 1 at 3.02 Å)", "Se2": "2 Zr at 2.72 Å, 1 Mg at 2.77 Å and 3 Na (1 at 2.93 and 2 at 2.98 Å)"}, "shortest_distances_of_other_pairs_Å": {"Na–Na": 3.94, "Mg–Mg": 3.94, "Zr–Zr": 3.94, "Mg–Zr": 3.94}, "lowest_mixture_of_other_formulas": [{"formula": "Na2ZrSe3", "space_group": "C2/m", "share_of_atoms": 0.75, "formation_energy_eV_per_atom": -1.549, "structure_is_from": "the Materials Project"}, {"formula": "MgSe", "space_group": "P6_3mc", "share_of_atoms": 0.25, "formation_energy_eV_per_atom": -1.473, "structure_is_from": "the Materials Project"}], "energy_above_that_mixture_meV_per_atom": 10}, "structure": {"cell": {"a": 6.821, "b": 3.937, "c": 7.232, "beta": 108.24}, "sites": [["Na", "1a", 0, 0, 0], ["Na", "1e", 0.5, 0.5, 0], ["Mg", "1f", 0, 0.5, 0.5], ["Zr", "1g", 0.5, 0, 0.5], ["Se", "2m", 0.2441, 0, 0.7169], ["Se", "2n", 0.2649, 0.5, 0.2772]], "relaxed_in": "r²SCAN", "before_relaxation": {"source": "a calculated one from the Alexandria database", "space_group": "P2/m", "cell": {"a": 6.865, "b": 3.956, "c": 7.322, "beta": 108.14}, "sites": [["Na", "1a", 0, 0, 0], ["Na", "1e", 0.5, 0.5, 0], ["Mg", "1f", 0, 0.5, 0.5], ["Zr", "1g", 0.5, 0, 0.5], ["Se", "2m", 0.2431, 0, 0.7155], ["Se", "2n", 0.2657, 0.5, 0.2783]]}}, "notes_on_the_results": {"notes": ["Through its 6 Se, Na1 shares edges with 6 Na, 4 Mg and 2 Zr, and corners with 6 Zr. Through its 6 Se, Na2 shares edges with 6 Na, 2 Mg and 4 Zr, and corners with 6 Mg. Through its 6 Se, Mg shares edges with 6 Na, 2 Mg and 4 Zr, and corners with 6 Na. Through its 6 Se, Zr shares edges with 6 Na, 4 Mg and 2 Zr, and corners with 6 Na.", "The formation energy is relative to bcc Na, hcp Mg, ω-Zr (lower in r²SCAN than its usual form) and trigonal Se.", "The MgSe in the mixture lies 11 meV per atom below a measured form, which is in space group Fm-3m (COD 9008673).", "No moments survive from a start with parallel spins.", "The band gap is direct, at Γ.", "At its size, the gap in r²SCAN is typically 20 to 40% too narrow, by our tests, and can be under half the real one."]}, "run_times": {"relaxation_and_ground_state": ["The learned potential PET-MAD, first guess at the structure, which DFT may not use (8 atoms): 11 s on 4 vCPUs (AMD EPYC).", "r²SCAN single point, 2 runs (8 atoms): 20 s (54 k-points, spin-polarised) and 36 s (200 k-points) on 4 vCPUs (Intel Xeon).", "r²SCAN relaxation (8 atoms, 54 k-points, 4 steps): 28 s on 4 vCPUs (Intel Xeon).", "r²SCAN single point with band energies, 2 runs (8 atoms, 54 k-points): 4 s (bands at 11 k-points) and 30 s (bands at 124 k-points) on 4 vCPUs.", "Together these used 8.6 vCPU-minutes."]}}